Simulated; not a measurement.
{"formula": "La2Ga2Al", "space_group": "C2/m", "property": "plasma frequency and Fermi velocity", "method": {"name": "r²SCAN", "program": "The DFT code and BoltzTraP2 26.3.1", "known_error": "In our tests on 28 metals, its plasma frequencies missed the measured ones by 13% in the median and were mostly too high, most of all in the magnets Fe and FeSn, at 1.7 and 2.6 times the measured."}, "notes": ["BoltzTraP2 interpolated the bands from 831 irreducible k-points. The sums over the Fermi surface are at 300 K, without spin–orbit coupling. The plasma frequency is Drude's, unscreened. All electrons are taken to have one mean free path λ, which isn't calculated. Correlations that make electrons heavier are left out.", "These are the figures of the magnetic order that is given, and can change much with that order.", "The remaining notes are on the crystal's structure and ground state.", "r²SCAN can give a metal moments that are too large, or that the real one lacks, and can choose the wrong order."], "structure": {"cell": {"a": 11.643, "b": 4.5, "c": 10.906, "beta": 118.04}, "sites": [["La", "4i", 0.0002, 0, 0.1682], ["La", "4i", 0.1852, 0, 0.6006], ["Ga", "4i", 0.343, 0, 0.9373], ["Ga", "4i", 0.4864, 0, 0.6148], ["Al", "4i", 0.2892, 0, 0.1537]], "relaxed_in": "r²SCAN", "starting_structure": "a calculated one from the Alexandria database"}, "values": {"plasma_frequency_eV": 1.64, "rms_fermi_velocity_1e5_m_per_s": 2.37, "resistivity_times_mean_free_path_1e-16_ohm_m2": 49.6, "lowest_plasma_frequency_eV": 1.37, "highest_plasma_frequency_eV": 1.9, "resistivity_times_mean_free_path_along_best_axis_1e-16_ohm_m2": 38.1, "resistivity_times_mean_free_path_along_worst_axis_1e-16_ohm_m2": 69.1}, "ground_state": {"method": "r²SCAN", "program": "dft", "energy_above_hull_meV_per_atom": 27, "magnetic_order": "antiferromagnetic"}, "notes_on_the_results": {"notes": ["The plasma frequency is 1.90 eV along b, 1.61 at 6° from a and 1.37 at 6° from the normal to the ab plane, with a root mean square of 1.64. On their own k-mesh, these sums have 0.46 states per eV and atom at the Fermi level.", "The resistivity times λ is 38.1 × 10⁻¹⁶ Ω m² along b, 50.3 at 6° from a and 69.1 at 6° from the normal to the ab plane, with a harmonic mean of 49.6."]}, "run_times": {"this_property": ["r²SCAN single point with band energies, 8 runs (20 atoms, 225 k-points, spin-polarised): from 60 s (bands at 60 k-points) to 3.2 min (bands at 320 k-points) on 16 vCPUs (AMD EPYC), summing to 19 min.", "BoltzTraP2, band interpolation and Boltzmann transport, 4 runs (20 atoms): from 3 s (20 bands, 60 irreducible k-points) to 7 s (22 bands, 831 irreducible k-points) on 4 vCPUs (AMD EPYC), summing to 18 s.", "Together these used 5.0 vCPU-hours."]}}